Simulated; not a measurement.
{"formula": "CuAl", "space_group": "Cm", "property": "plasma frequency and Fermi velocity", "method": {"name": "r²SCAN", "program": "The DFT code and BoltzTraP2 26.3.1", "known_error": "In our tests on 28 metals, its plasma frequencies missed the measured ones by 13% in the median and were mostly too high, most of all in the magnets Fe and FeSn, at 1.7 and 2.6 times the measured."}, "notes": ["BoltzTraP2 interpolated the bands from 1926 irreducible k-points. The sums over the Fermi surface are at 300 K, without spin–orbit coupling. The plasma frequency is Drude's, unscreened. All electrons are taken to have one mean free path λ, which isn't calculated. Correlations that make electrons heavier are left out."], "caution": "The crystal's structure or ground state is in some doubt; see the notes after the results.", "structure": {"cell": {"a": 9.355, "b": 2.772, "c": 6.288, "beta": 105.08}, "sites": [["Cu", "2a", 0, 0, 0], ["Cu", "2a", 0.0716, 0, 0.6037], ["Cu", "2a", 0.3852, 0, 0.271], ["Al", "2a", 0.3609, 0, 0.6701], ["Al", "2a", 0.6626, 0, 0.3267], ["Al", "2a", 0.7174, 0, 0.9316]], "relaxed_in": "r²SCAN", "starting_structure": "a calculated one from the Alexandria database"}, "values": {"plasma_frequency_eV": 5.3, "rms_fermi_velocity_1e5_m_per_s": 8.43, "resistivity_times_mean_free_path_1e-16_ohm_m2": 16.8, "lowest_plasma_frequency_eV": 4.83, "highest_plasma_frequency_eV": 5.67, "resistivity_times_mean_free_path_along_best_axis_1e-16_ohm_m2": 14.3, "resistivity_times_mean_free_path_along_worst_axis_1e-16_ohm_m2": 19.3}, "ground_state": {"method": "r²SCAN", "program": "dft", "energy_above_hull_meV_per_atom": 67, "magnetic_order": "none"}, "notes_on_the_results": {"notes": ["The plasma frequency is 5.67 eV at 2° from the normal to the ab plane, 5.37 at 2° from a and 4.83 along b, with a root mean square of 5.30. On their own k-mesh, these sums have 0.20 states per eV and atom at the Fermi level.", "The resistivity times λ is 14.3 × 10⁻¹⁶ Ω m² at 14° from c, 17.6 at 14° from the normal to the bc plane and 19.3 along b, with a harmonic mean of 16.8.", "The remaining notes are on the crystal's structure and ground state.", "The crystal lies 67 meV per atom above another structure of this formula, a measured one (COD 9017528) in space group C2/m."]}, "run_times": {"this_property": ["r²SCAN single point with band energies, 6 runs (6 atoms, 675 k-points): from 8 s (bands at 262 k-points) to 15 s (bands at 760 k-points) on 16 vCPUs (AMD EPYC), summing to 71 s.", "BoltzTraP2, band interpolation and Boltzmann transport, 3 runs (6 atoms, 4 bands): from 6 s (262 irreducible k-points) to 20 s (1,926 irreducible k-points) on 4 vCPUs (AMD EPYC), summing to 34 s.", "Together these used 21 vCPU-minutes."]}}